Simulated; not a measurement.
{"subject": "Segregation of As in place of Si, at charge 0, to the Σ5 (001) twist boundary of Si (diamond)", "series": ["Guests in place of Si at the Σ5 (001) twist boundary of Si (diamond), in which the guest or its charge changes", "As in place of Si, at charge 0, at the grain boundaries of Si (diamond), in which the boundary changes"], "method": "Plane-wave PAW r²SCAN, at a cutoff of 390 eV, with no spin–orbit coupling, zero-point energy or entropy. The periodic cell has 252 sites and one guest for every 1.48 nm² of the boundary, 12.2 Å from its images. Its size is fixed, and its second boundary is 15.7 Å away. The learned potential PET-MAD proposed forms at the boundary from 96 starts. r²SCAN relaxed 20 of those forms, mostly the likeliest to be lowest, and then 9 distortions of its lowest. The perfect crystal, in a cell of 216 sites, was searched likewise. Throughout, the perfect crystal included, the guest replaces one Si atom. It may prefer another sort of site, which isn't compared here. The boundary has more symmetry than the whole cell, so some of the forms that were relaxed may be near copies. Only the lowest of any that match is listed. A guest beside a vacancy wasn't tried, and a large one may lie lower there. Relaxations ran to 0.015 eV/Å, looser than the program's default, on 4 k-points with a Gaussian smearing of 0.01 eV. Each energy is a single point, with a search for lower electronic states, extrapolated to no smearing. The other cells' meshes are about as dense. The other methods are such single points on r²SCAN's lowest structures, scaled to their own volume of Si: HSE06 (300 eV, lengths × 0.999), DD-PBE0 (300 eV, lengths × 1.0024) and PBEsol (300 eV, lengths × 0.9978). DD-PBE0 is the dielectric-dependent hybrid, with 8.5% of exact exchange, from r²SCAN's ε∞ of the crystal. The hybrids' search is the program's lighter one, without its test of stability. Levels are one-electron energies, averaged over the k-points and counted from the perfect crystal's valence edge in the same method. Up to four near the gap are listed, if they lie in it or have a fifth of their weight near the guest. Neighbours are an element's atoms up to 1.25 times as far as its nearest. A Bader charge is left out where the program warned that the basins are ill-defined. A segregation energy is a form's energy less that of the guest's lowest form in the perfect crystal, so a negative one means that the boundary binds it. For that, the perfect crystal's form was copied to places in the middle of a grain of the same cell and relaxed there, and their mean is the zero. The other methods take one copy, and are corrected by how far that lies from the mean in r²SCAN. Whether the guest would dissolve or precipitate isn't tested.", "known_errors": "In our tests on 11 cases in semiconductors, twice the area moved the lowest segregation energy by 0.02 eV on average (5% of the mean size, and at most 0.15 eV). Harder searches on other potentials found a form over 0.05 eV lower, in the bulk or at the boundary, in none of 20 random cases.", "lab_check": "Too few measurements could be compared to pass or fail our segregation energies in semiconductors. The mean error of r²SCAN was 0.62 eV for 3 enthalpies in polycrystalline Si (52% of their size, with all of ours too weakly bound). The median of three of our higher-energy boundaries stood for a polycrystal.", "clean_boundary": {"method": "r²SCAN", "crystal": "diamond", "sigma": 5, "disorientation_deg": 36.87, "energy_J_m2": 0.833, "excess_volume_A": -0.2, "work_of_separation_J_m2": 2.68, "roomiest_hole_radius_A": 2.56, "roomiest_hole_radius_in_the_bulk_A": 2.36, "repeat_in_coincidence_cells": 1, "found_by": "A search of 7,243 trials on interatomic potentials, ranked by the learned PET-MAD, varied the grains' slide, the boundary's number of atoms and its repeat, at the crystal's composition. r²SCAN relaxed the lowest candidates, and this is the lowest of those that ended soundly, or the simplest that ties with it. Another form lies within 3% of its energy."}, "gap_of_the_perfect_crystal_eV": {"r²SCAN": 0.77, "HSE06": 1.13, "DD-PBE0": 0.99, "PBEsol": 0.47}, "doubts": ["Some of these results are doubtful; see the notes after them."], "in_the_perfect_crystal": [{"form": "in place of Si", "note": "An electron or hole lies mostly in the host's states.", "r²SCAN": {"site_without_the_guest": {"neighbours": "4 Si at a mean 2.36 Å", "Voronoi_volume_A3": 20.2}, "guest_to_neighbours_A": {"Si": [2.43, 2.43, 2.43, 2.43]}, "guest_Voronoi_volume_A3": 21.5, "largest_move_of_the_host_A": 0.07, "guest_Bader_charge_e": -1.19, "guest_Hirshfeld_moment_muB": 0.0, "levels": []}}], "in_a_grains_middle": [{"form": "in place of Si", "note": "An electron or hole lies mostly in the host's states.", "r²SCAN": {"site_without_the_guest": {"neighbours": "4 Si at a mean 2.36 Å", "Voronoi_volume_A3": 20.2}, "guest_to_neighbours_A": {"Si": [2.42, 2.42, 2.43, 2.45]}, "guest_Voronoi_volume_A3": 21.6, "largest_move_of_the_host_A": 0.08, "guest_Bader_charge_e": -1.14, "guest_Hirshfeld_moment_muB": 0.0, "levels": [], "copies_from_their_mean_eV": [-0.02, -0.01, 0.0, 0.01, 0.01, 0.01]}, "HSE06": {"guest_Hirshfeld_moment_muB": 0.0, "levels": []}, "DD-PBE0": {"guest_Hirshfeld_moment_muB": 0.0}, "PBEsol": {"guest_Hirshfeld_moment_muB": 0.0}}], "at_the_boundary": [{"form": "in place of Si, 1.2 Å from the plane", "r²SCAN": {"site_without_the_guest": {"neighbours": "4 Si at a mean 2.37 Å", "Voronoi_volume_A3": 19.2}, "guest_to_neighbours_A": {"Si": [2.34, 2.43, 2.48, 2.55]}, "guest_Voronoi_volume_A3": 20.3, "largest_move_of_the_host_A": 0.16, "guest_Bader_charge_e": -0.93, "guest_Hirshfeld_moment_muB": 0.06, "cell_moment_muB": 1.0, "levels": [{"eV": 0.74, "filling": 1.0, "share_on_the_guest": 0.08, "share_within_3.2_A": 0.37}], "segregation_energy_eV": -0.28}, "HSE06": {"guest_Hirshfeld_moment_muB": 0.07, "levels": [{"eV": 0.97, "filling": 1.0, "share_on_the_guest": 0.08, "share_within_3.2_A": 0.39}]}, "DD-PBE0": {"guest_Hirshfeld_moment_muB": 0.07}, "PBEsol": {"guest_Hirshfeld_moment_muB": 0.06}}, {"form": "in place of Si, 1.1 Å from the plane", "r²SCAN": {"site_without_the_guest": {"neighbours": "4 Si at a mean 2.37 Å", "Voronoi_volume_A3": 19.2}, "guest_to_neighbours_A": {"Si": [2.34, 2.42, 2.48, 2.55]}, "guest_Voronoi_volume_A3": 20.3, "largest_move_of_the_host_A": 0.16, "guest_Bader_charge_e": -0.93, "guest_Hirshfeld_moment_muB": 0.06, "cell_moment_muB": 1.0, "levels": [{"eV": 0.74, "filling": 1.0, "share_on_the_guest": 0.08, "share_within_3.2_A": 0.36}], "segregation_energy_eV": -0.27}}, {"form": "in place of Si, 3.0 Å from the plane (the roomiest site)", "r²SCAN": {"site_without_the_guest": {"neighbours": "4 Si at a mean 2.37 Å", "Voronoi_volume_A3": 20.8}, "guest_to_neighbours_A": {"Si": [2.38, 2.39, 2.5, 2.57]}, "guest_Voronoi_volume_A3": 22.4, "largest_move_of_the_host_A": 0.21, "guest_Bader_charge_e": -0.93, "guest_Hirshfeld_moment_muB": 0.1, "cell_moment_muB": 1.0, "levels": [{"eV": 0.7, "filling": 1.0, "share_on_the_guest": 0.1, "share_within_3.2_A": 0.4}], "segregation_energy_eV": -0.22}}, {"form": "in place of Si, 2.9 Å from the plane", "r²SCAN": {"site_without_the_guest": {"neighbours": "4 Si at a mean 2.37 Å", "Voronoi_volume_A3": 20.8}, "guest_to_neighbours_A": {"Si": [2.38, 2.39, 2.5, 2.57]}, "guest_Voronoi_volume_A3": 22.4, "largest_move_of_the_host_A": 0.2, "guest_Bader_charge_e": -0.93, "guest_Hirshfeld_moment_muB": 0.1, "cell_moment_muB": 1.0, "levels": [{"eV": 0.71, "filling": 1.0, "share_on_the_guest": 0.1, "share_within_3.2_A": 0.39}], "segregation_energy_eV": -0.2}}, {"form": "in place of Si, 0.7 Å from the plane", "note": "An electron or hole lies mostly in the host's states.", "r²SCAN": {"site_without_the_guest": {"neighbours": "4 Si at a mean 2.32 Å", "Voronoi_volume_A3": 19.1}, "guest_to_neighbours_A": {"Si": [2.35, 2.36, 2.41, 2.43]}, "guest_Voronoi_volume_A3": 20.2, "largest_move_of_the_host_A": 0.08, "guest_Hirshfeld_moment_muB": 0.0, "levels": [], "segregation_energy_eV": -0.19}}, {"form": "in place of Si, 0.6 Å from the plane", "note": "An electron or hole lies mostly in the host's states.", "r²SCAN": {"site_without_the_guest": {"neighbours": "4 Si at a mean 2.32 Å", "Voronoi_volume_A3": 19.1}, "guest_to_neighbours_A": {"Si": [2.35, 2.37, 2.4, 2.43]}, "guest_Voronoi_volume_A3": 20.2, "largest_move_of_the_host_A": 0.07, "guest_Hirshfeld_moment_muB": 0.0, "levels": [], "segregation_energy_eV": -0.19}}, {"form": "in place of Si, 1.8 Å from the plane (the tightest site)", "note": "An electron or hole lies mostly in the host's states.", "r²SCAN": {"site_without_the_guest": {"neighbours": "4 Si at a mean 2.33 Å", "Voronoi_volume_A3": 18.9}, "guest_to_neighbours_A": {"Si": [2.31, 2.39, 2.4, 2.46]}, "guest_Voronoi_volume_A3": 20.1, "largest_move_of_the_host_A": 0.09, "guest_Hirshfeld_moment_muB": 0.0, "levels": [], "segregation_energy_eV": -0.12}}], "lowest_form": {"segregation_energy_eV": {"r²SCAN": -0.28, "HSE06": -0.31, "DD-PBE0": -0.29, "PBEsol": -0.17}, "agreement": "The methods agree on the sign. In r²SCAN, HSE06, DD-PBE0 and PBEsol the boundary binds the guest. They span 0.14 eV, or 45% of the largest."}, "structure": {"about": "The lowest form at the boundary, relaxed in r²SCAN, in Å, from the guest outwards. The boundary is normal to z.", "cell": [[8.608, 8.608, 0.0], [-8.608, 8.608, 0.0], [1.537, -4.303, 33.903]], "atoms": "As 0.00 0.00 0.00; Si 1.20 2.00 0.22; Si 1.67 -1.64 -0.65; Si -1.51 0.37 -1.93; Si -0.86 0.10 2.40; Si -3.30 -0.46 -0.66; Si 0.23 -2.86 -1.97; Si -1.99 2.04 2.01; Si 2.08 -2.36 1.52; Si -0.59 -1.18 -3.38; Si -0.39 3.49 1.11; Si 2.94 1.47 1.73; Si 2.16 2.43 -1.87; Si -2.85 -2.34 0.72; Si 2.51 -0.48 2.89; Si -1.37 -3.70 -0.50; Si -3.73 1.49 0.50; Si -2.41 -1.60 2.88; Si 0.71 0.35 4.15; Si 3.56 -1.14 -1.96; Si 2.85 0.64 -3.28; Si -2.21 2.23 -3.28; Si 0.58 -3.70 2.74; Si 1.15 -0.25 -4.67; Si -1.37 4.90 -0.51; Si 4.87 1.48 0.50; Si -1.02 -2.86 4.20; Si 4.01 3.29 -0.71; Si -0.39 -5.11 1.12; Si 1.15 4.01 -3.27; Si 5.31 -0.48 -0.64; Si -2.93 4.08 -2.06; Si -5.07 -1.12 -1.95; Si 3.92 -3.80 1.11; Si -2.34 -1.99 -4.69; Si -2.96 2.45 4.10; Si -0.53 3.11 -4.66; Si 0.60 4.89 2.73; Si -4.58 3.29 -0.72; Si 1.16 -4.58 -3.27; Si -0.17 -1.21 5.62; Si -2.94 -4.52 -2.04; Si 3.80 3.29 2.94; Si -4.03 -2.83 -3.27; Si 0.25 5.74 -1.97; Si 1.42 2.21 5.49; Si 4.29 -1.13 4.18; Si -5.66 1.48 1.73; Si -4.69 -3.79 1.12; Si -4.33 -1.14 4.19; Si 0.32 1.44 -6.08; Si 5.75 -2.37 0.72; Si -4.00 1.45 -4.63; Si 2.15 4.08 4.28; Si 4.59 -2.84 -3.29; Si -4.81 3.29 2.95; Si 2.15 -4.52 4.27; Si 2.89 -3.74 -4.63; Si -3.62 0.64 5.50; Si 2.03 -2.01 -5.97; Si -5.77 0.65 -3.28; Si 1.21 -6.57 0.23; Si 4.64 1.44 -4.60; Si -6.08 -0.48 2.87; Si 2.08 6.24 1.51; Si -3.15 -0.26 -6.02; Si 3.25 -2.84 5.52; Si 6.21 -1.60 2.86; Si -1.94 4.03 5.50; Si -6.44 2.46 -1.86; Si -1.93 -0.27 6.88; Si -2.00 -6.58 2.00; Si -1.02 5.74 4.19; Si -1.46 -3.76 -5.98; Si -0.53 -5.50 -4.64; Si 1.62 7.01 -0.63; Si 2.89 4.86 -4.62; Si 7.14 0.34 -1.84; Si 5.65 2.45 4.09; Si 1.57 -2.01 6.95; Si -1.95 -4.58 5.49; Si 4.98 0.64 5.51; Si 6.43 2.21 -3.22; Si -0.25 3.12 6.87; Si -1.44 0.57 -7.40; Si 3.21 1.43 6.85; Si 3.76 3.16 -5.98; Si 0.28 -2.87 -7.30; Si -1.46 4.86 -5.99; Si 2.06 2.32 -7.40; Si 7.76 0.07 2.24; Si 5.46 -0.26 -6.02; Si -0.59 7.42 -3.36; Si -5.37 -2.84 5.53; Si 3.75 -1.17 -7.35; Si -4.87 3.16 -6.01; Si -2.33 6.62 -4.69; Si -1.09 1.43 8.26; Si 1.40 -6.40 5.44; Si 0.06 -8.54 -0.01; Si 2.39 -0.27 8.27; Si -3.67 -3.74 6.88; Si -0.25 -5.50 6.85; Si -7.46 -0.25 -4.66; Si -0.55 -1.18 -8.71; Si -5.42 1.43 6.83; Si -4.86 -1.17 -7.35; Si -2.81 -2.00 8.23; Si -3.17 4.02 -7.39; Si 0.66 -3.77 8.22; Si 2.03 6.60 -5.97; Si 2.94 0.55 -8.69; Si 0.69 -8.27 4.06; Si -3.16 -4.59 -7.39; Si 4.94 -3.74 6.88; Si -0.18 7.41 5.59; Si 0.29 5.74 -7.31; Si -2.29 2.31 -8.74; Si 0.31 -7.17 -6.07; Si 0.65 4.85 8.22; Si 6.68 -0.27 6.87; Si 0.64 0.58 9.60; Si 1.14 4.07 -8.73; Si 4.06 3.15 8.23; Si 1.12 -4.54 -8.73; Si -1.07 -2.88 9.57; Si -4.04 -2.87 -8.77; Si 1.19 -0.25 -10.00; Si -7.05 -2.00 6.94; Si -6.56 2.32 -7.41; Si -2.83 2.28 9.58; Si 5.80 -2.00 8.23; Si 7.17 0.57 -7.40; Si -6.22 -0.27 8.27; Si -5.67 0.55 -8.69; Si 4.10 -1.15 9.63; Si -2.24 -2.08 -10.09; Si -0.56 3.15 -10.10; Si 4.05 -5.46 8.21; Si 2.36 4.01 9.61; Si -4.51 -1.15 9.63; Si 2.36 -4.60 9.61; Si -3.98 1.39 -10.09; Si -1.09 -7.18 8.25; Si -0.21 -1.15 10.94; Si 6.32 2.31 -8.75; Si 2.78 -3.64 -10.15; Si 4.63 1.39 -10.10; Si -1.08 5.73 9.57; Si -4.03 5.74 -8.77; Si 1.50 2.28 10.96; Si -0.55 7.43 -8.71; Si 0.36 1.43 -11.40; Si -0.56 -5.46 -10.11; Si -3.64 0.58 10.97; Si 2.78 4.97 -10.15; Si -2.94 -0.31 -11.42; Si 3.21 -2.87 10.98; Si -1.96 4.01 10.93; Si -2.82 -6.32 9.59; Si 2.08 -1.77 -11.53; Si -1.96 -4.60 10.93; Si 4.97 0.58 10.97; Si -2.24 6.53 -10.09; Si -1.58 -3.89 -11.50; Si 3.53 3.09 -11.32; Si -7.41 -0.25 -10.01; Si -1.91 -0.28 12.33; Si 0.64 -8.03 9.60; Si -1.57 4.72 -11.50; Si -5.40 -2.87 10.99; Si 1.48 -1.98 12.34; Si -0.25 3.13 12.28; Si 1.50 -6.33 10.96; Si 5.68 -0.31 -11.42; Si -1.02 0.16 -12.73; Si -5.08 3.09 -11.32; Si 3.23 1.43 12.29; Si 1.97 2.26 -12.86; Si 3.91 -0.96 -12.72; Si -3.66 -3.75 12.32; Si 0.54 -1.51 -13.35; Si -0.25 -5.48 12.29; Si 2.08 6.83 -11.53; Si -4.70 -0.96 -12.72; Si -3.42 3.88 -12.64; Si 4.95 -3.75 12.33; Si -1.05 1.43 13.72; Si 8.39 -1.15 10.95; Si 2.39 -0.25 13.70; Si 6.70 -0.28 12.34; Si -0.61 -3.47 -13.59; Si -2.80 -2.01 13.67; Si 0.58 -3.75 13.62; Si -8.25 1.43 -11.40; Si 5.18 3.88 -12.65; Si -7.13 -1.98 12.34; Si 0.58 4.86 13.62; Si 3.46 0.93 -14.08; Si -0.61 5.14 -13.59; Si 3.23 -7.18 12.30; Si 4.07 3.13 13.67; Si -6.64 2.27 -12.86; Si -4.28 -2.92 -13.86; Si 0.99 3.67 -14.48; Si -1.48 0.93 -14.87; Si 5.81 -2.01 13.67; Si -5.15 0.93 -14.08; Si -3.31 2.37 -14.47; Si -6.22 -0.25 13.70; Si 0.54 7.10 -13.35; Si 0.74 0.66 15.10; Si 4.07 -5.48 13.67; Si 0.99 -4.94 -14.48; Si -1.11 -2.91 15.03; Si -2.84 2.22 15.04; Si -1.02 8.77 -12.74; Si -1.05 -7.17 13.72; Si -2.35 -2.92 -15.09; Si -4.28 5.68 -13.86; Si 5.29 2.36 -14.48; Si 4.09 -1.17 15.05; Si 2.32 4.06 14.95; Si 1.44 -1.51 -15.60; Si -4.52 -1.17 15.05; Si 2.32 -4.55 14.96; Si 0.01 2.26 -16.10; Si -2.35 5.68 -15.09; Si -0.02 -1.22 16.27; Si -1.93 -0.96 -16.23; Si 2.59 5.13 -15.36; Si 3.00 0.16 -16.22; Si -2.84 -6.39 15.04; Si 1.44 2.53 16.48; Si -3.51 0.41 16.45; Si 3.16 -2.88 16.35; Si 7.50 -2.91 15.03; Si -3.20 3.88 -16.31; Si 0.74 -7.95 15.10; Si -2.15 -4.61 16.37; Si -5.61 0.16 -16.22; Si 1.44 7.10 -15.60; Si 5.09 0.41 16.45; Si -6.02 5.13 -15.36; Si -5.45 -2.88 16.35; Si 5.40 3.88 -16.31; Si 1.44 -6.08 16.48; Si -1.48 9.54 -14.87; Si -1.93 7.65 -16.23; Si 6.46 -4.61 16.37; Si -8.60 2.26 -16.10; Si -0.02 -9.83 16.27"}, "notes_on_the_results": {"doubts": ["In r²SCAN, in the perfect crystal, an electron or hole lies mostly in the host's states and not at the guest, so the energy depends on the cell's size and k-points.", "In r²SCAN, HSE06, DD-PBE0 and PBEsol, in a grain's middle, an electron or hole lies mostly in the host's states and not at the guest, so the energy depends on the cell's size and k-points.", "In DD-PBE0, in a grain's middle, the program questioned a state or an energy (uneven_filling)."]}, "run_times": ["relaxations with the learned potential PET-MAD, which propose the guest's sites, 2 runs (216 to 252 atoms): 84 to 325 s each on 16 vCPUs (AMD EPYC).", "r²SCAN relaxation, 3 runs (216 to 252 atoms): 84 to 170 s each on 8 vCPUs (AMD EPYC).", "r²SCAN relaxation, in which at least one calculation stopped for want of memory, 4 runs: 156 to 202 s each on 8 vCPUs (AMD EPYC).", "r²SCAN relaxation, 5 runs (216 to 252 atoms): 19 to 63 s each on one H100.", "r²SCAN relaxation, 20 runs (216 to 252 atoms): 21 to 90 s each on one H200.", "r²SCAN single point, with a search for lower electronic states, in the DFT code, 14 runs (216 to 252 atoms): 13 to 37 s each on one H200.", "r²SCAN band edges of the perfect crystal (2 atoms): 3 s on 16 vCPUs (AMD EPYC).", "r²SCAN relaxation, 14 runs (252 atoms): 421 to 1,647 s each on 16 vCPUs (AMD EPYC).", "r²SCAN single point, with a search for lower electronic states, in the DFT code, 2 runs (252 atoms): 26 to 34 s each on one H100.", "HSE06 stresses of the perfect crystal, for its lattice, in the DFT code (2 atoms): 7 s on 16 vCPUs (AMD EPYC).", "HSE06 single point, with a search for lower electronic states, in the DFT code, 3 runs (252 atoms): 28 to 33 s each on one H200.", "HSE06 band edges of the perfect crystal (2 atoms): 5 s on 16 vCPUs (AMD EPYC).", "r²SCAN electronic permittivity of the perfect crystal (2 atoms): 3 s on 16 vCPUs (AMD EPYC).", "DD-PBE0 stresses of the perfect crystal, for its lattice, in the DFT code (2 atoms): 12 s on 16 vCPUs (AMD EPYC).", "DD-PBE0 single point, with a search for lower electronic states, in the DFT code, 3 runs (252 atoms): 29 to 43 s each on one H200.", "DD-PBE0 band edges of the perfect crystal (2 atoms): 5 s on 16 vCPUs (AMD EPYC).", "PBEsol stresses of the perfect crystal, for its lattice, in the DFT code (2 atoms): 3 s on 16 vCPUs (AMD EPYC).", "PBEsol single point, with a search for lower electronic states, in the DFT code, 2 runs (252 atoms): 15 to 24 s each on one H200.", "PBEsol single point, with a search for lower electronic states, in the DFT code (252 atoms): 177 s on 16 vCPUs (AMD EPYC).", "PBEsol band edges of the perfect crystal (2 atoms): 3 s on 16 vCPUs (AMD EPYC).", "r²SCAN relaxation, in which at least one calculation stopped for want of memory, 2 runs: 241 to 387 s each on 16 vCPUs (AMD EPYC)."]}